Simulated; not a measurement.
{"formula": "Ti2VGa", "space_group": "P4/mmm", "property": "Bader charges", "method": {"name": "r²SCAN, with Bader's analysis of the density", "program": "our DFT code", "known_error": "In our tests on over 100 crystals, our DFT code's and VASP's mean charges of an element differed by 0.01 e in the median, and by about 0.3 e at most, in perchlorates, where our DFT code's match a calculation with all the electrons."}, "notes": ["A Bader charge is not an oxidation state: in a salt it's usually smaller, and in an alloy it also counts how the atoms share the space.", "Our own script averages the atoms' charges, and gives any maximum of the density on a bond between two like atoms of a non-metal or metalloid to those atoms.", "Electrons between the atoms, as in an electride, count as an atom's unless the density has a maximum there.", "The remaining notes are on the crystal's structure and ground state.", "r²SCAN can give a metal moments that are too large, or that the real one lacks, and can choose the wrong order."], "structure": {"cell": {"a": 3.215, "c": 6.043}, "sites": [["Ti", "2g", 0, 0, 0.247], ["V", "1c", 0.5, 0.5, 0], ["Ga", "1d", 0.5, 0.5, 0.5]], "relaxed_in": "r²SCAN", "starting_structure": "a calculated one from the Alexandria database"}, "values": {"mean_charges_e": {"Ti": 0.89, "V": -0.53, "Ga": -1.25}, "mean_basin_volumes_Å3": {"Ti": 12.3, "V": 17.4, "Ga": 20.4}}, "ground_state": {"method": "r²SCAN", "program": "our DFT code", "energy_above_hull_meV_per_atom": 25, "magnetic_order": "antiferromagnetic"}, "run_times": {"this_property": ["Our DFT code, r²SCAN single point with Bader charges (8 atoms, 1,728 k-points, spin-polarised): 31 s on 16 vCPUs (AMD EPYC)."]}}